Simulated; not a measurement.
{"formula": "HfPtZn", "space_group": "Cmcm", "property": "relaxed structure and formation energy", "method": {"name": "r²SCAN", "program": "dft", "known_error": "On alloys and other crystals with few anions or none in our tests, it missed measured formation enthalpies by 0.05 eV per atom and volumes by 1.5% on average. Its competing phases and elements may have used any of our builds. Put on one zero, their energies agreed within 0.13 meV per atom in nine of ten, but about one magnetic run in fifty ended in another state."}, "notes": ["A learned potential took the relaxation's first steps, and DFT finished it. No distortion of lower symmetry was looked for, except any that an order of spins or orbitals brings, so the crystal may be unstable against one.", "The values with spin–orbit coupling rest on a further run, with no atom moved. All the others leave it out.", "The hull is built from a list of measured and predicted phases of these elements, in the same method. Most of those were relaxed by a learned potential and then loosely by DFT, which in a few left the potential's cell as it was.", "In our tests the cohesive energies of 22 transition metals missed by 0.4 eV per atom on average, and a compound carries its elements' errors in proportion.", "The states at the Fermi level are averaged over about 0.1 eV.", "The formation energy is relative to hcp Hf, fcc Pt and hcp Zn."], "values": {"formation_energy_eV_per_atom": -0.908, "energy_above_hull_meV_per_atom": 0, "cohesive_energy_eV_per_atom": 5.41, "band_gap_eV": 0.0, "states_at_fermi_level_per_eV_per_atom": 0.39, "unenhanced_sommerfeld_coefficient_mJ_per_K2_per_mol_of_atoms": 0.93, "density_g_per_cm3": 14.27, "volume_Å3_per_atom": 17.03, "magnetic_order": "none", "formation_energy_with_spin_orbit_eV_per_atom": -0.907, "band_gap_with_spin_orbit_eV": 0.0, "states_at_fermi_level_with_spin_orbit_per_eV_per_atom": 0.38, "dimensions_of_bonding": 3, "is_polar": false, "nearest_neighbours_Å": {"Zn–Zn": 2.62, "Pt–Zn": 2.71, "Hf–Pt": 2.75}, "neighbours": {"Hf": "5 Pt (2 at 2.75, 2 at 2.76 and 1 at 2.82 Å), 6 Zn (2 at 2.98 and 4 at 3.12 Å) and 4 Hf at 3.50 Å", "Pt": "4 Zn at 2.71 Å and 5 Hf (2 at 2.75, 2 at 2.76 and 1 at 2.82 Å)", "Zn": "2 Zn at 2.62 Å, 4 Pt at 2.71 Å and 6 Hf (2 at 2.98 and 4 at 3.12 Å)"}, "shortest_distances_of_other_pairs_Å": {"Pt–Pt": 3.27}, "lowest_mixture_of_other_formulas": [{"formula": "HfPtZn2", "space_group": "Cmcm", "share_of_atoms": 0.667, "formation_energy_eV_per_atom": -0.674, "structure_is_from": "OQMD"}, {"formula": "HfPt", "space_group": "Cmcm", "share_of_atoms": 0.333, "formation_energy_eV_per_atom": -1.221, "structure_is_from": "the Materials Project"}], "energy_above_that_mixture_meV_per_atom": -51}, "structure": {"cell": {"a": 4.322, "b": 9.024, "c": 5.24}, "sites": [["Hf", "4c", 0, 0.2964, 0.25], ["Pt", "4c", 0, 0.6086, 0.25], ["Zn", "4a", 0, 0, 0]], "relaxed_in": "r²SCAN", "before_relaxation": {"source": "a calculated one, made by putting other elements into a structure from the Materials Project or the Crystallography Open Database and relaxing it with the learned potential PET-OMat", "space_group": "Cmcm", "cell": {"a": 4.351, "b": 9.087, "c": 5.261}, "sites": [["Hf", "4c", 0, 0.2946, 0.25], ["Pt", "4c", 0, 0.6093, 0.25], ["Zn", "4a", 0, 0, 0]]}}, "notes_on_the_results": {"notes": ["Another structure of this formula, one from OQMD in space group P-62m, lies 34 meV per atom above the crystal.", "The relaxed crystal is itself among the listed phases, one built by analogy with a form of HfPdZn.", "No lower state came from starting with parallel or opposed spins."]}, "run_times": {"relaxation_and_ground_state": ["r²SCAN single point, 12 runs: from 9 s (6 atoms, 96 k-points, spin-polarised) to 94 s (12 atoms, 160 k-points, spin-polarised, light settings) on 4 vCPUs, summing to 6.0 min.", "r²SCAN relaxation, 2 runs (6 atoms): 19 s (384 k-points, 6 steps) and 28 s (960 k-points, 5 steps) on 4 vCPUs.", "r²SCAN single point with band energies (6 atoms, 480 k-points, bands at 357 k-points): 27 s on 4 vCPUs (Intel Xeon).", "r²SCAN single point with density of states (6 atoms, 300 k-points, 2,400-point k-mesh for the density of states): 17 s on 4 vCPUs (AMD EPYC 9R45).", "r²SCAN+SOC single point with density of states (6 atoms, 300 k-points, 2,400-point k-mesh for the density of states): 1.8 min on 4 vCPUs (Intel Xeon).", "Together these used 37 vCPU-minutes."]}}